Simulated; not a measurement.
{"formula": "NiCrSe4", "space_group": "C2/m", "property": "altermagnetism and spin splitting", "method": {"name": "r²SCAN+rVV10", "program": "dft", "known_error": "Its classing of a given order agreed with a second analysis for all 137 antiferromagnets in our tests, so it is as sure as the calculated order and structure."}, "notes": ["In the calculated order, spins are parallel out to 3.53 Å, and opposed in all of the Cr–Cr pairs at 6.15 Å and in half at 6.46 Å. The real crystal's pattern can be another.", "The remaining notes are on the crystal's structure and ground state.", "Without a U, r²SCAN+rVV10 can turn an insulating sulfide or selenide with moments into a metal, as r²SCAN did GaV₄S₈ in our tests, though most such metals had no gap in HSE06 either.", "r²SCAN+rVV10 can give a metal moments that are too large, or that the real one lacks, and can choose the wrong order."], "values": {"is_altermagnet": false, "largest_spin_moment_within_a_sphere_μB": 2.66}, "structure": {"cell": {"a": 12.417, "b": 3.531, "c": 6.151, "beta": 119.59}, "sites": [["Ni", "2a", 0, 0, 0], ["Cr", "2d", 0, 0.5, 0.5], ["Se", "4i", 0.125, 0, 0.4492], ["Se", "4i", 0.38, 0, 0.0364]], "relaxed_in": "r²SCAN+rVV10", "starting_structure": "a calculated one from the Alexandria database"}, "ground_state": {"method": "r²SCAN+rVV10", "program": "dft", "energy_above_hull_meV_per_atom": 51, "magnetic_order": "antiferromagnetic"}, "notes_on_the_results": {"notes": ["It isn't an altermagnet, since a translation takes one spin's atoms to the other's, which makes the two spins' bands the same at every k-point. None of the orders that were searched is one."]}}